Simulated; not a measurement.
{"formula": "Hf2Ni2Ag", "space_group": "P4/mbm", "property": "relaxed structure and formation energy", "method": {"name": "r²SCAN", "program": "dft", "known_error": "On alloys and other crystals with few anions or none in our tests, it missed measured formation enthalpies by 0.05 eV per atom and volumes by 1.5% on average. Its competing phases and elements may have used any of our builds. Put on one zero, their energies agreed within 0.13 meV per atom in nine of ten, but about one magnetic run in fifty ended in another state."}, "notes": ["A learned potential took the relaxation's first steps, and DFT finished it. No distortion of lower symmetry was looked for, except any that an order of spins or orbitals brings, so the crystal may be unstable against one.", "The values with spin–orbit coupling rest on a further run, with no atom moved. All the others leave it out.", "The hull is built from a list of measured and predicted phases of these elements, in the same method. Most of those were relaxed by a learned potential and then loosely by DFT, which in a few left the potential's cell as it was.", "In our tests the cohesive energies of 22 transition metals missed by 0.4 eV per atom on average, and a compound carries its elements' errors in proportion.", "The states at the Fermi level are averaged over about 0.1 eV.", "The formation energy is relative to hcp Hf, ferromagnetic fcc Ni and fcc Ag.", "Our list of phases has no other structure of this formula, so none was compared."], "values": {"formation_energy_eV_per_atom": -0.371, "energy_above_hull_meV_per_atom": 30, "cohesive_energy_eV_per_atom": 5.35, "band_gap_eV": 0.0, "states_at_fermi_level_per_eV_per_atom": 0.62, "unenhanced_sommerfeld_coefficient_mJ_per_K2_per_mol_of_atoms": 1.46, "density_g_per_cm3": 12.05, "volume_Å3_per_atom": 16.05, "magnetic_order": "none", "formation_energy_with_spin_orbit_eV_per_atom": -0.377, "band_gap_with_spin_orbit_eV": 0.0, "states_at_fermi_level_with_spin_orbit_per_eV_per_atom": 0.59, "dimensions_of_bonding": 3, "is_polar": false, "nearest_neighbours_Å": {"Ni–Ni": 2.52, "Hf–Ni": 2.61, "Ni–Ag": 2.79}, "neighbours": {"Hf": "6 Ni (2 at 2.61 and 4 at 2.65 Å), 4 Ag at 3.08 Å and 3 Hf (2 at 3.21 and 1 at 3.38 Å)", "Ni": "1 Ni at 2.52 Å, 6 Hf (2 at 2.61 and 4 at 2.65 Å) and 2 Ag at 2.79 Å", "Ag": "4 Ni at 2.79 Å, 8 Hf at 3.08 Å and 2 Ag at 3.21 Å"}, "lowest_mixture_of_other_formulas": [{"formula": "HfNi", "space_group": "Cmcm", "share_of_atoms": 0.8, "formation_energy_eV_per_atom": -0.5, "structure_is_from": "the Materials Project"}, {"formula": "Ag", "share_of_atoms": 0.2}], "energy_above_that_mixture_meV_per_atom": 30}, "structure": {"cell": {"a": 7.067, "c": 3.213}, "sites": [["Hf", "4g", 0.1689, 0.6689, 0], ["Ni", "4h", 0.3741, 0.8741, 0.5], ["Ag", "2b", 0, 0, 0.5]], "relaxed_in": "r²SCAN", "before_relaxation": {"source": "a calculated one from the Alexandria database", "space_group": "P4/mbm", "cell": {"a": 7.108, "c": 3.248}, "sites": [["Hf", "4g", 0.1701, 0.6701, 0], ["Ni", "4h", 0.3746, 0.8746, 0.5], ["Ag", "2b", 0, 0, 0.5]]}}, "notes_on_the_results": {"notes": ["No lower state came from starting with parallel or opposed spins."]}, "run_times": {"relaxation_and_ground_state": ["The learned potential PET-OMat, first guess at the structure, which DFT may not use (10 atoms): 15 s on 4 vCPUs (Intel Xeon).", "r²SCAN single point, 10 runs: from 10 s (10 atoms, 192 k-points, light settings) to 45 s (20 atoms, 96 k-points, spin-polarised, light settings) on 4 vCPUs, summing to 4.3 min.", "r²SCAN single point (20 atoms, 96 k-points, spin-polarised, light settings): 16 s on 16 vCPUs (AMD EPYC).", "r²SCAN relaxation (10 atoms, 224 k-points, 4 steps): 18 s on 4 vCPUs (AMD EPYC).", "r²SCAN relaxation (10 atoms, 550 k-points, 5 steps): 8 s on 16 vCPUs (AMD EPYC).", "r²SCAN single point with band energies (10 atoms, 256 k-points, bands at 158 k-points): 10 s on 16 vCPUs (AMD EPYC).", "r²SCAN single point with density of states (10 atoms, 108 k-points, 864-point k-mesh for the density of states): 19 s on 4 vCPUs (AMD EPYC).", "r²SCAN+SOC single point with density of states (10 atoms, 108 k-points, 864-point k-mesh for the density of states): 24 s on 16 vCPUs (AMD EPYC).", "Together these used 36 vCPU-minutes."]}}